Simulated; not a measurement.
{"formula": "TbRhGe2", "space_group": "Immm", "property": "plasma frequency and Fermi velocity", "method": {"name": "r²SCAN", "program": "Our DFT code and BoltzTraP2 26.3.1", "known_error": "In our tests on 28 metals, its plasma frequencies missed the measured ones by 13% in the median and were mostly too high, most of all in the magnets Fe and FeSn, at 1.7 and 2.6 times the measured."}, "notes": ["BoltzTraP2 interpolated the bands from 903 irreducible k-points. The sums over the Fermi surface are at 300 K, without spin–orbit coupling. The plasma frequency is Drude's, unscreened. All electrons are taken to have one mean free path λ, which isn't calculated. Correlations that make electrons heavier are left out.", "The remaining notes are on the crystal's structure and ground state.", "Tb is calculated as trivalent, with its 4f electrons held in the core, so their moment and levels are left out. Its PAW file is pslibrary's, regenerated with an added f projector that was set by agreement with VASP."], "caution": "The crystal's structure or ground state is in some doubt; see the notes after the results.", "values": {"plasma_frequency_eV": 3.2, "rms_fermi_velocity_1e5_m_per_s": 5.45, "resistivity_times_mean_free_path_1e-16_ohm_m2": 27.1, "lowest_plasma_frequency_eV": 1.88, "highest_plasma_frequency_eV": 4.79, "resistivity_times_mean_free_path_along_best_axis_1e-16_ohm_m2": 12.7, "resistivity_times_mean_free_path_along_worst_axis_1e-16_ohm_m2": 68.8}, "structure": {"cell": {"a": 4.278, "b": 8.862, "c": 15.896}, "sites": [["Tb", "4g", 0, 0.2362, 0], ["Tb", "4i", 0, 0, 0.2063], ["Rh", "8l", 0, 0.2479, 0.3535], ["Ge", "4i", 0, 0, 0.4213], ["Ge", "4j", 0.5, 0, 0.0774], ["Ge", "8l", 0, 0.3461, 0.198]], "relaxed_in": "r²SCAN", "starting_structure": "a calculated one from the Open Quantum Materials Database"}, "ground_state": {"method": "r²SCAN", "program": "our DFT code", "energy_above_hull_meV_per_atom": 0, "magnetic_order_without_4f_moments": "none"}, "notes_on_the_results": {"notes": ["The plasma frequency is 4.79 eV along a, 2.06 along c and 1.88 along b, with a root mean square of 3.20. On their own k-mesh, these sums have 0.25 states per eV and atom at the Fermi level.", "The resistivity times λ is 12.7 × 10⁻¹⁶ Ω m² along a, 57.9 along c and 68.8 along b, with a harmonic mean of 27.1.", "The remaining notes are on the crystal's structure and ground state.", "Learned potentials relaxed some other structures of this formula and put them higher, and DFT didn't calculate them, so one may still be lower."]}, "run_times": {"this_property": ["Our DFT code, r²SCAN single point with band energies, 7 runs (16 atoms, 160 k-points): from 18 s (bands at 60 k-points) to 73 s (bands at 903 k-points) on 16 vCPUs (AMD EPYC), summing to 5.5 min.", "BoltzTraP2, band interpolation and Boltzmann transport, 4 runs (16 atoms, 7 bands): from 3 s (60 irreducible k-points) to 11 s (903 irreducible k-points) on 4 vCPUs (AMD EPYC), summing to 21 s.", "Together these used 89 vCPU-minutes."]}}